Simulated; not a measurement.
{"formula": "MgCu4Sn", "space_group": "F-43m", "property": "phonon-limited electrical resistivity", "method": {"name": "Harmonic phonons and their coupling to the electrons by linear response in PBEsol, with spin–orbit coupling, and then the Boltzmann equation, whose result our own script scales to the converged plasma energy", "program": "dft", "known_error": "In our tests on 16 heavy metals it gave 0.6 to 1.3 times the measured resistivities, and typically 0.85 times."}, "notes": ["The mesh of phonons stands for a supercell 12 Å wide. The electrons' smearing of 0.4 eV, with which the phonons were calculated, can hide a weak charge-density wave. For the sums over the Fermi surface, the phonons and their coupling were interpolated onto a much denser mesh.", "The wire is a square one along an edge of the cubic cell, whose walls scatter every electron diffusely. Wires in other directions may differ: in our two tests on cubic metals, they gave up to 7% more in NiAl, and about twice as much in ReO₃.", "In our tests on 19 superconductors, which were without spin–orbit coupling, λ in PBEsol missed the value inferred from experiment by a factor of 1.4 on average.", "It's in PBEsol since the DFT code's linear response in r²SCAN doesn't take spin–orbit coupling."], "caution": "Some of these results are doubtful; see the notes after them.", "values": {"resistivity_300K_microohm_cm": 9.3, "resistivity_rise_300K_percent_per_K": 0.35, "resistivity_77K_microohm_cm": 1.7, "resistivity_of_8nm_wire_along_best_of_three_axes_300K_microohm_cm": 36, "current_weighted_mean_free_path_300K_nm": 25, "drude_lifetime_300K_fs": 28, "electronic_thermal_conductivity_by_wiedemann_franz_300K_W_per_m_K": 79, "plasma_energy_eV": 4.3, "root_mean_square_fermi_speed_1e6_m_per_s": 0.81, "states_of_both_spins_at_fermi_level_per_eV_per_atom": 0.15, "electron_phonon_coupling_lambda": 0.14, "transport_electron_phonon_coupling": 0.15, "phonon_energy_below_which_half_of_the_transport_coupling_lies_meV": 12, "phonon_energy_below_which_half_of_the_resistivity_at_77K_lies_meV": 11}, "structure": {"cell": {"a": 6.989}, "sites": [["Mg", "4a", 0, 0, 0], ["Cu", "16e", 0.6255, 0.6255, 0.6255], ["Sn", "4c", 0.25, 0.25, 0.25]], "relaxed_in": "r²SCAN", "starting_structure": "a calculated one from the Materials Project"}, "ground_state": {"method": "r²SCAN", "program": "dft", "energy_above_hull_meV_per_atom": 0, "magnetic_order": "none"}, "notes_on_the_results": {"notes": ["The values aren't for the structure given, but for the one to which it relaxes again in PBEsol without spin–orbit coupling, where its volume is 1.1% smaller.", "In μΩ cm, the resistivity is 1207 times the transport coupling, λ_tr, over the square of the plasma energy in eV, times 0.97 for how fully 300 K excites the phonons, and times 0.99 for the rest: the current favours the states that scatter least, and the bands change within kT of the Fermi level. The rise with temperature and the value at 77 K are by Ziman's formula, which at 77 K lay 10 to 80% above the full Boltzmann equation in our tests.", "The mean free path isn't scaled to the converged plasma energy, and its convergence with the mesh for the Fermi surface wasn't checked. With an eighth of the points on the mesh for the Fermi surface, the resistivity comes out within 1%, and the wire's differs by 5%. The full mesh's density of states is within 3% of the converged one. The phonons' own mesh wasn't refined. At q = (0.5, 0.5, 0.5) in the reciprocal axes of the cell that is given, where a distortion would double the primitive cell, the phonons are merely interpolated, so an instability there could be missed."]}, "run_times": {"this_property": ["PBEsol single point, 2 runs (6 atoms): 7 s (5×5×5 k-mesh) and 9 s (1,024 k-points) on 4 vCPUs (AMD EPYC).", "PBEsol relaxation (6 atoms, 432 k-points, 5 steps): 13 s on 4 vCPUs (AMD EPYC).", "PBEsol+SOC DFPT electron–phonon coupling with its ground state, Boltzmann resistivity and Eliashberg equations (6 atoms, 432 k-points, 16-point q-mesh, 8,192-point fine k- and q-mesh): 77 min on 60 vCPUs (Intel Xeon).", "Together these used 77 vCPU-hours."]}}